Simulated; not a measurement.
{"formula": "Tl3Pb2UTe6", "space_group": "C2/m", "property": "refractive index and optical absorption", "method": {"name": "r²SCAN+rVV10 by independent particles, moved to HSE06's gap, without excitons, local fields, phonons or spin–orbit coupling", "program": "dft", "known_error": "We have no test on magnets, and in our tests on 54 other crystals with direct gaps over 1.2 eV, it missed the refractive index measured below the gap by 3% on average."}, "notes": ["Spin–orbit coupling, which is left out, splits a partly filled f shell, and may change the gap and this spectrum markedly.", "The onsets share the error of HSE06's gap. We have no test on such magnets, and in our tests on four magnetic dioxides of actinides HSE06 missed the measured gap by 0.3 eV on average.", "The remaining notes are on the crystal's structure and ground state.", "A partly filled 5f shell has several states in r²SCAN, and a calculation can end in one that is up to 0.1 eV per atom above the lowest, with another gap and another ranking of the magnetic orders.", "The ground state's moments on uranium are the spins alone, without the orbital moments that spin–orbit coupling brings. The real moments on uranium, and their order, may be quite different, or they may vanish.", "With moments on an open 5f shell, the gap in r²SCAN+rVV10 was typically one to two thirds of HSE06's in our tests, both without spin–orbit coupling, which may narrow them.", "r²SCAN+rVV10 can choose the wrong magnetic order, or give one to a crystal that really has none."], "caution": "Some of these results are doubtful; see the notes after them.", "structure": {"cell": {"a": 7.933, "b": 13.613, "c": 8.252, "beta": 108.35}, "sites": [["Tl", "2a", 0, 0, 0], ["Tl", "4g", 0, 0.3269, 0], ["Pb", "4h", 0, 0.1652, 0.5], ["U", "2d", 0, 0.5, 0.5], ["Te", "4i", 0.2678, 0, 0.7299], ["Te", "8j", 0.2283, 0.3441, 0.7198]], "relaxed_in": "r²SCAN+rVV10", "starting_structure": "a calculated one from the Alexandria database"}, "values": {"refractive_index_at_long_wavelengths": 3.86, "electronic_permittivity": 14.9, "refractive_index_at_589_nm": 4.06, "refractive_index_at_589_nm_by_polarisation": {"at 47° from c": 3.96, "along b": 4.01, "at 29° from a": 4.21}, "birefringence_at_long_wavelengths": 0.148, "birefringence_at_589_nm": 0.247, "abbe_number": null, "onset_of_direct_absorption_at_1_per_μm_eV": 0.93, "onset_above_band_gap_eV": 0.18, "onset_of_direct_absorption_at_10_per_μm_eV": 1.05, "direct_absorption_at_589_nm_per_μm": 16, "efficiency_of_an_ideal_solar_cell_0.5_μm_thick_by_direct_absorption_percent": 22.1}, "ground_state": {"method": "r²SCAN+rVV10", "program": "dft", "energy_above_hull_meV_per_atom": 0, "magnetic_order": "antiferromagnetic"}, "notes_on_the_results": {"notes": ["Every transition is moved up by 0.04 eV, which makes the least direct gap 0.76 eV, as in HSE06. That is also its band gap, to within 0.02 eV.", "The transition across r²SCAN+rVV10's least direct gap is forbidden or nearly so: its Kane energy 2|p|²/m is under 0.01 eV. The first transition at that point whose mean Kane energy is 1 eV or more lies 1.64 eV higher.", "The polarisations' onsets lie close together: their spread, from where one reaches 1 per μm to where all do, is 0.01 eV.", "Up to 8 eV, the mean ε₂, smoothed by 0.1 eV, has peaks of 7.8 at 1.2 eV and 32 at 3.1 eV.", "Light of 589 nm lies above the direct gap, so the index there is the real part of a complex one, which we haven't tested and which can change fast with the wavelength. The mean index rises by 0.7745 from 656 to 486 nm, for an Abbe number of 4.0, which doesn't count, since the crystal absorbs at or near those wavelengths.", "Sunlight (AM1.5G) offers 58.1 mA/cm² above the band gap of 0.74 eV, of which a film 500 nm thick on a mirror, with no reflection at its front, absorbs 51.9. With only the radiative loss of a perfect absorber with that gap, a film's efficiency would be 22.1%.", "In a magnet one shift for all transitions is crude, and those within an ion's own shell, which colour many such crystals, are missing. With Tl, Pb and uranium, spin–orbit coupling could lower the edge by anything from almost nothing to about 1.2 eV, and no value from this spectrum is corrected for that. If p, d or f levels of Tl, Pb, uranium and Te form a band edge, spin–orbit coupling mixes them, which can brighten a weak or forbidden transition, though not one that parity forbids. r²SCAN+rVV10 misplaces the f levels of uranium, so the transitions from or to them are unreliable.", "The remaining notes are on the crystal's structure and ground state.", "The ground state's band edges weren't searched for again with spin–orbit coupling, so its gap with that may be too wide."]}, "run_times": {"this_property": ["HSE06 single point with band energies, 2 runs (24 atoms, 12 k-points, bands at 6 k-points, spin-polarised): 26 min to 1.8 h each on 32 vCPUs (Intel Xeon).", "PBEsol+U single point, 2 runs (24 atoms, 4 k-points, spin-polarised): 1.7 to 9.8 min each on 4 vCPUs (Intel Xeon).", "PBEsol+U search for the lowest filling of the orbitals (24 atoms, 4 k-points, spin-polarised, light settings): 7.3 min on 16 vCPUs (Intel Xeon).", "r²SCAN+rVV10 single point with independent-particle optics, 2 runs (24 atoms, 50 k-points, spin-polarised): 7.2 min (1 k-point for the optics, 64 empty bands) and 67 min (168 empty bands, k·p interpolation between the k-points) on 16 vCPUs (Intel Xeon).", "Together these used 95 vCPU-hours."]}}